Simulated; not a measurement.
{"material": "amorphous Si₀.₇Ge₀.₃O₂ on GaN", "family": "amorphous insulators on GaN and silicon carbide", "design": {"channel": "GaN", "host": "Si", "guest": "Ge", "share": 0.3, "nitrogen": 0}, "what": "one periodic stack of amorphous Si₀.₇Ge₀.₃O₂ and GaN(0001), with two interfaces", "formula": "Ga120Ge12H18N120O89Si28", "method": "Quenched from the melt with the learned potential PET-MAD, and partly relaxed in r²SCAN with the channel's inner planes held. The barriers use this stack's line-up, HSE06 edges for the channel, and dielectric-dependent PBE0 edges for the vibrating glass. The channel is two mirrored halves, whose backs are capped with hydrogen and face each other across a gap.", "check_against_measurements": {"summary": "Barriers for holes were compared with 18 photoemission values from three groups, mostly of simple oxides on GaN. A change of insulator within one group's values was 0.63 eV off, against 1.03 eV for predicting no change, but among the metal oxides alone it was hardly better than predicting no change. Barriers for electrons failed the same check (1.6 eV off, no better than no change), and oxynitrides, the interface's own dipole and the other properties are unchecked.", "properties": {"barrier for holes": {"bar": "missed, with an error in a change of 0.63 eV, where 0.5 was allowed and predicting no change gives 1.03", "least_change_taken_as_resolved": "0.65 eV"}}, "failed": {"barrier for electrons": "an error in a change of 1.63 eV, against a bar of 0.50 and 1.60 for predicting no change"}}, "known_limit": "Against 12 measured cases on GaN and SiC, ten of this method's conduction edges were within about 0.8 eV, as often high as low. MgO's was about 3 eV too low, and that of an oxide of Al and Ti 1.5 eV too high. So a change in the barrier for electrons between insulators was no better than predicting none.", "caveats": ["By our own rule, a cell is partly crystallised if its cations' strongest Bragg peak is over half a perfect crystal's. Glassy ones have 0.15 to 0.4 of it, and some lie between.", "The hybrid's gaps of these glasses can miss those of real films by about 2 eV either way. Silica's is 9.9 eV against a measured 8.9 (Afanas'ev and Stesmans, 2000), and MgO's barriers on GaN are 2.3 eV for holes and 0.1 for electrons, against a measured 1.2 and 2.8 (Supardan and colleagues, 2019)."], "against_photoemission": "This very pair wasn't compared. In the check's SiO₂ on GaN, the barrier for holes is within 0.1 eV of the median of 2 series of measurements (whose values span 1.2 eV). This design may miss by another amount.", "quench_ps": 13.8, "partly_crystallised": false, "strongest_bragg_peak_of_the_cations": 0.211, "barriers_ev": {"electrons": 1.563, "holes": 3.439}, "r2scan_gap_at_one_k_point_ev": 2.233, "largest_force_left_ev_angstrom": 0.089, "structure_from_learned_potential": {"lattice_angstrom": [[9.567, 5.524, 0.0], [-9.567, 5.524, 0.0], [0.0, 0.0, 47.024]], "sites_fractional": [["Ga", 0.9957, 0.5036, 0.5965], ["Ga", 0.1674, 0.8317, 0.5969], ["Ga", 0.9967, 0.0047, 0.5976], ["Ga", 0.1587, 0.3338, 0.5973], ["Ga", 0.3324, 0.669, 0.5976], ["Ga", 0.3335, 0.1763, 0.5976], ["Ga", 0.4962, 0.5012, 0.5951], ["Ga", 0.6659, 0.8396, 0.5967], ["Ga", 0.4886, 0.0045, 0.6002], ["Ga", 0.6628, 0.3383, 0.5955], ["Ga", 0.8304, 0.6659, 0.5916], ["Ga", 0.8245, 0.1699, 0.598], ["N", 0.167, 0.6656, 0.5824], ["N", 0.3251, 0.0043, 0.5834], ["N", 0.1634, 0.1692, 0.5836], ["N", 0.329, 0.4997, 0.5833], ["N", 0.4977, 0.8408, 0.5843], ["N", 0.4965, 0.3379, 0.581], ["N", 0.6644, 0.6689, 0.5827], ["N", 0.8309, 0.0052, 0.5835], ["N", 0.6558, 0.1671, 0.5835], ["N", 0.8301, 0.5014, 0.5809], ["N", 0.9985, 0.8352, 0.584], ["N", 0.9916, 0.3349, 0.5833], ["Ga", 0.167, 0.6662, 0.5416], ["Ga", 0.3332, 0.0012, 0.5422], ["Ga", 0.1671, 0.1674, 0.5422], ["Ga", 0.3321, 0.4997, 0.5418], ["Ga", 0.4991, 0.8351, 0.5425], ["Ga", 0.4994, 0.3335, 0.5408], ["Ga", 0.6654, 0.6667, 0.5408], ["Ga", 0.8332, 0.0012, 0.542], ["Ga", 0.6645, 0.1658, 0.5422], ["Ga", 0.833, 0.499, 0.5403], ["Ga", 0.0015, 0.835, 0.5416], ["Ga", 0.9985, 0.3332, 0.542], ["N", 0.0, 0.5, 0.5278], ["N", 0.1667, 0.8333, 0.5278], ["N", 0.0, 0.0, 0.5278], ["N", 0.1667, 0.3333, 0.5278], ["N", 0.3333, 0.6667, 0.5278], ["N", 0.3333, 0.1667, 0.5278], ["N", 0.5, 0.5, 0.5278], ["N", 0.6667, 0.8333, 0.5278], ["N", 0.5, 0.0, 0.5278], ["N", 0.6667, 0.3333, 0.5278], ["N", 0.8333, 0.6667, 0.5278], ["N", 0.8333, 0.1667, 0.5278], ["Ga", 0.0, 0.5, 0.4862], ["Ga", 0.1667, 0.8333, 0.4862], ["Ga", 0.0, 0.0, 0.4862], ["Ga", 0.1667, 0.3333, 0.4862], ["Ga", 0.3333, 0.6667, 0.4862], ["Ga", 0.3333, 0.1667, 0.4862], ["Ga", 0.5, 0.5, 0.4862], ["Ga", 0.6667, 0.8333, 0.4862], ["Ga", 0.5, 0.0, 0.4862], ["Ga", 0.6667, 0.3333, 0.4862], ["Ga", 0.8333, 0.6667, 0.4862], ["Ga", 0.8333, 0.1667, 0.4862], ["N", 0.1667, 0.6667, 0.4726], ["N", 0.3333, 1.0, 0.4726], ["N", 0.1667, 0.1667, 0.4726], ["N", 0.3333, 0.5, 0.4726], ["N", 0.5, 0.8333, 0.4726], ["N", 0.5, 0.3333, 0.4726], ["N", 0.6667, 0.6667, 0.4726], ["N", 0.8333, 1.0, 0.4726], ["N", 0.6667, 0.1667, 0.4726], ["N", 0.8333, 0.5, 0.4726], ["N", 0.0, 0.8333, 0.4726], ["N", 1.0, 0.3333, 0.4726], ["Ga", 0.1667, 0.6667, 0.431], ["Ga", 0.3333, 1.0, 0.431], ["Ga", 0.1667, 0.1667, 0.431], ["Ga", 0.3333, 0.5, 0.431], ["Ga", 0.5, 0.8333, 0.431], ["Ga", 0.5, 0.3333, 0.431], ["Ga", 0.6667, 0.6667, 0.431], ["Ga", 0.8333, 1.0, 0.431], ["Ga", 0.6667, 0.1667, 0.431], ["Ga", 0.8333, 0.5, 0.431], ["Ga", 0.0, 0.8333, 0.431], ["Ga", 1.0, 0.3333, 0.431], ["N", 0.0, 0.5, 0.4174], ["N", 0.1667, 0.8333, 0.4174], ["N", 0.0, 0.0, 0.4174], ["N", 0.1667, 0.3333, 0.4174], ["N", 0.3333, 0.6667, 0.4174], ["N", 0.3333, 0.1667, 0.4174], ["N", 0.5, 0.5, 0.4174], ["N", 0.6667, 0.8333, 0.4174], ["N", 0.5, 0.0, 0.4174], ["N", 0.6667, 0.3333, 0.4174], ["N", 0.8333, 0.6667, 0.4174], ["N", 0.8333, 0.1667, 0.4174], ["Ga", 0.0, 0.5, 0.3757], ["Ga", 0.1667, 0.8333, 0.3757], ["Ga", 0.0, 0.0, 0.3757], ["Ga", 0.1667, 0.3333, 0.3757], ["Ga", 0.3333, 0.6667, 0.3757], ["Ga", 0.3333, 0.1667, 0.3757], ["Ga", 0.5, 0.5, 0.3757], ["Ga", 0.6667, 0.8333, 0.3757], ["Ga", 0.5, 0.0, 0.3757], ["Ga", 0.6667, 0.3333, 0.3757], ["Ga", 0.8333, 0.6667, 0.3757], ["Ga", 0.8333, 0.1667, 0.3757], ["N", 0.1667, 0.6667, 0.3621], ["N", 0.3333, 1.0, 0.3621], ["N", 0.1667, 0.1667, 0.3621], ["N", 0.3333, 0.5, 0.3621], ["N", 0.5, 0.8333, 0.3621], ["N", 0.5, 0.3333, 0.3621], ["N", 0.6667, 0.6667, 0.3621], ["N", 0.8333, 1.0, 0.3621], ["N", 0.6667, 0.1667, 0.3621], ["N", 0.8333, 0.5, 0.3621], ["N", 0.0, 0.8333, 0.3621], ["N", 1.0, 0.3333, 0.3621], ["H", 0.3333, 1.0, 0.3404], ["H", 0.1667, 0.1667, 0.3404], ["H", 0.3333, 0.5, 0.3404], ["H", 0.5, 0.8333, 0.3404], ["H", 0.6667, 0.6667, 0.3404], ["H", 0.6667, 0.1667, 0.3404], ["H", 0.8333, 0.5, 0.3404], ["H", 0.0, 0.8333, 0.3404], ["H", 1.0, 0.3333, 0.3404], ["Ga", 0.0129, 0.5051, 0.0003], ["Ga", 0.1721, 0.8421, 0.9985], ["Ga", 0.0019, 0.0009, 0.9981], ["Ga", 0.1666, 0.3436, 0.9984], ["Ga", 0.3336, 0.673, 0.0001], ["Ga", 0.338, 0.167, 0.0017], ["Ga", 0.505, 0.502, 0.0025], ["Ga", 0.6654, 0.8279, 0.9991], ["Ga", 0.504, 0.9993, 0.0019], ["Ga", 0.6753, 0.3364, 0.0012], ["Ga", 0.8338, 0.6643, 0.0001], ["Ga", 0.837, 0.1666, 0.0014], ["N", 0.1697, 0.6772, 0.0142], ["N", 0.3374, 0.003, 0.0146], ["N", 0.17, 0.1716, 0.0121], ["N", 0.3371, 0.5041, 0.0126], ["N", 0.5066, 0.8351, 0.0149], ["N", 0.5045, 0.3355, 0.0142], ["N", 0.6695, 0.6654, 0.0145], ["N", 0.8335, 0.9955, 0.0126], ["N", 0.6727, 0.1691, 0.0148], ["N", 0.8421, 0.5018, 0.0136], ["N", 0.0005, 0.8343, 0.0126], ["N", 0.0013, 0.3327, 0.0151], ["Ga", 0.1669, 0.6686, 0.0551], ["Ga", 0.3334, 0.9996, 0.0556], ["Ga", 0.1664, 0.1672, 0.0544], ["Ga", 0.3329, 0.5004, 0.0548], ["Ga", 0.5014, 0.8336, 0.0554], ["Ga", 0.5007, 0.3334, 0.0557], ["Ga", 0.6676, 0.6673, 0.0556], ["Ga", 0.8332, 0.9987, 0.0544], ["Ga", 0.6678, 0.167, 0.0556], ["Ga", 0.8351, 0.5004, 0.055], ["Ga", 0.0005, 0.8337, 0.0543], ["Ga", 0.0002, 0.3333, 0.0557], ["N", 0.0, 0.5, 0.0688], ["N", 0.1667, 0.8333, 0.0688], ["N", 0.0, 0.0, 0.0688], ["N", 0.1667, 0.3333, 0.0688], ["N", 0.3333, 0.6667, 0.0688], ["N", 0.3333, 0.1667, 0.0688], ["N", 0.5, 0.5, 0.0688], ["N", 0.6667, 0.8333, 0.0688], ["N", 0.5, 0.0, 0.0688], ["N", 0.6667, 0.3333, 0.0688], ["N", 0.8333, 0.6667, 0.0688], ["N", 0.8333, 0.1667, 0.0688], ["Ga", 0.0, 0.5, 0.1105], ["Ga", 0.1667, 0.8333, 0.1105], ["Ga", 0.0, 0.0, 0.1105], ["Ga", 0.1667, 0.3333, 0.1105], ["Ga", 0.3333, 0.6667, 0.1105], ["Ga", 0.3333, 0.1667, 0.1105], ["Ga", 0.5, 0.5, 0.1105], ["Ga", 0.6667, 0.8333, 0.1105], ["Ga", 0.5, 0.0, 0.1105], ["Ga", 0.6667, 0.3333, 0.1105], ["Ga", 0.8333, 0.6667, 0.1105], ["Ga", 0.8333, 0.1667, 0.1105], ["N", 0.1667, 0.6667, 0.1241], ["N", 0.3333, 1.0, 0.1241], ["N", 0.1667, 0.1667, 0.1241], ["N", 0.3333, 0.5, 0.1241], ["N", 0.5, 0.8333, 0.1241], ["N", 0.5, 0.3333, 0.1241], ["N", 0.6667, 0.6667, 0.1241], ["N", 0.8333, 1.0, 0.1241], ["N", 0.6667, 0.1667, 0.1241], ["N", 0.8333, 0.5, 0.1241], ["N", 0.0, 0.8333, 0.1241], ["N", 1.0, 0.3333, 0.1241], ["Ga", 0.1667, 0.6667, 0.1657], ["Ga", 0.3333, 1.0, 0.1657], ["Ga", 0.1667, 0.1667, 0.1657], ["Ga", 0.3333, 0.5, 0.1657], ["Ga", 0.5, 0.8333, 0.1657], ["Ga", 0.5, 0.3333, 0.1657], ["Ga", 0.6667, 0.6667, 0.1657], ["Ga", 0.8333, 1.0, 0.1657], ["Ga", 0.6667, 0.1667, 0.1657], ["Ga", 0.8333, 0.5, 0.1657], ["Ga", 0.0, 0.8333, 0.1657], ["Ga", 1.0, 0.3333, 0.1657], ["N", 0.0, 0.5, 0.1793], ["N", 0.1667, 0.8333, 0.1793], ["N", 0.0, 0.0, 0.1793], ["N", 0.1667, 0.3333, 0.1793], ["N", 0.3333, 0.6667, 0.1793], ["N", 0.3333, 0.1667, 0.1793], ["N", 0.5, 0.5, 0.1793], ["N", 0.6667, 0.8333, 0.1793], ["N", 0.5, 0.0, 0.1793], ["N", 0.6667, 0.3333, 0.1793], ["N", 0.8333, 0.6667, 0.1793], ["N", 0.8333, 0.1667, 0.1793], ["Ga", 0.0, 0.5, 0.2209], ["Ga", 0.1667, 0.8333, 0.2209], ["Ga", 0.0, 0.0, 0.2209], ["Ga", 0.1667, 0.3333, 0.2209], ["Ga", 0.3333, 0.6667, 0.2209], ["Ga", 0.3333, 0.1667, 0.2209], ["Ga", 0.5, 0.5, 0.2209], ["Ga", 0.6667, 0.8333, 0.2209], ["Ga", 0.5, 0.0, 0.2209], ["Ga", 0.6667, 0.3333, 0.2209], ["Ga", 0.8333, 0.6667, 0.2209], ["Ga", 0.8333, 0.1667, 0.2209], ["N", 0.1667, 0.6667, 0.2345], ["N", 0.3333, 1.0, 0.2345], ["N", 0.1667, 0.1667, 0.2345], ["N", 0.3333, 0.5, 0.2345], ["N", 0.5, 0.8333, 0.2345], ["N", 0.5, 0.3333, 0.2345], ["N", 0.6667, 0.6667, 0.2345], ["N", 0.8333, 1.0, 0.2345], ["N", 0.6667, 0.1667, 0.2345], ["N", 0.8333, 0.5, 0.2345], ["N", 0.0, 0.8333, 0.2345], ["N", 1.0, 0.3333, 0.2345], ["H", 0.3333, 1.0, 0.2562], ["H", 0.1667, 0.1667, 0.2562], ["H", 0.3333, 0.5, 0.2562], ["H", 0.5, 0.8333, 0.2562], ["H", 0.6667, 0.6667, 0.2562], ["H", 0.6667, 0.1667, 0.2562], ["H", 0.8333, 0.5, 0.2562], ["H", 0.0, 0.8333, 0.2562], ["H", 1.0, 0.3333, 0.2562], ["O", 0.6719, 0.3382, 0.962], ["Si", 0.3286, 0.9779, 0.6635], ["Si", 0.5174, 0.3708, 0.647], ["O", 0.3578, 0.6599, 0.6358], ["Si", 0.0267, 0.676, 0.6506], ["Ge", 1.0, 0.2232, 0.9388], ["O", 0.2614, 0.9124, 0.7384], ["O", 0.8379, 0.4808, 0.7606], ["O", 0.0532, 0.3348, 0.8332], ["Ge", 0.3518, 0.3315, 0.9452], ["Si", 0.2033, 0.1338, 0.7937], ["O", 0.2031, 0.6572, 0.7231], ["O", 0.3674, 0.1824, 0.8666], ["O", 0.7742, 0.1683, 0.6346], ["O", 0.1952, 0.9058, 0.9614], ["O", 0.6174, 0.6723, 0.8558], ["O", 0.1201, 0.9753, 0.7825], ["O", 0.0294, 0.6375, 0.6837], ["O", 0.4904, 0.4925, 0.9597], ["Si", 0.8909, 0.6229, 0.9376], ["Ge", 0.5438, 0.1831, 0.9483], ["O", 0.8282, 0.653, 0.8711], ["Si", 0.2295, 0.7435, 0.8005], ["Si", 0.1004, 0.3235, 0.6676], ["O", 0.4321, 0.6354, 0.9259], ["O", 0.5998, 0.3916, 0.7808], ["O", 0.1506, 0.344, 0.7288], ["O", 0.2884, 0.8863, 0.8196], ["O", 0.8271, 0.5042, 0.9128], ["O", 0.9894, 0.572, 0.9549], ["Si", 0.1269, 0.8696, 0.7591], ["O", 0.7534, 0.1581, 0.743], ["O", 0.9124, 0.0893, 0.8552], ["O", 0.0089, 0.0094, 0.9585], ["Si", 0.544, 0.0172, 0.8975], ["O", 0.4719, 0.8731, 0.7215], ["Si", 0.5877, 0.8703, 0.6999], ["O", 0.4434, 0.9769, 0.8703], ["O", 0.6445, 0.7757, 0.9612], ["O", 0.3641, 0.7599, 0.9662], ["Si", 0.7749, 0.1595, 0.6683], ["O", 0.1713, 0.7903, 0.6348], ["O", 0.1621, 0.1137, 0.7252], ["O", 0.9814, 0.7759, 0.9223], ["Ge", 0.9916, 0.4547, 0.8314], ["O", 0.7952, 0.872, 0.8882], ["O", 0.1763, 0.2516, 0.7796], ["Ge", 0.8591, 0.3452, 0.7471], ["O", 0.2086, 0.6505, 0.9217], ["O", 0.1857, 0.9906, 0.6646], ["O", 0.9512, 0.4211, 0.7171], ["O", 0.969, 0.328, 0.773], ["O", 0.6638, 0.999, 0.6784], ["O", 0.1441, 0.4779, 0.6796], ["O", 0.3835, 0.2019, 0.9602], ["Si", 0.2435, 0.2787, 0.7154], ["Si", 0.5665, 0.2408, 0.6948], ["O", 0.7105, 0.8985, 0.723], ["Si", 0.3072, 0.8236, 0.7168], ["O", 0.1426, 0.6026, 0.8191], ["O", 0.0331, 0.381, 0.9227], ["O", 0.468, 0.8813, 0.9169], ["Ge", 0.4759, 0.2882, 0.7554], ["Si", 0.5342, 0.817, 0.7961], ["O", 0.6565, 0.3941, 0.6314], ["O", 0.3718, 0.3337, 0.9093], ["O", 0.8342, 0.4099, 0.8125], ["Ge", 0.6103, 0.5936, 0.8232], ["O", 0.1435, 0.1383, 0.8253], ["O", 0.5556, 0.9134, 0.8239], ["O", 0.9381, 0.2147, 0.6784], ["Si", 0.267, 0.1967, 0.8896], ["O", 0.1818, 0.2903, 0.9566], ["Si", 0.836, 0.0327, 0.8857], ["O", 0.545, 0.3655, 0.6809], ["Ge", 0.0929, 0.9388, 0.9382], ["Ge", 0.5111, 0.6801, 0.6493], ["O", 0.5749, 0.2561, 0.7303], ["Si", 0.5717, 0.6479, 0.9397], ["Si", 0.0702, 0.2058, 0.8458], ["O", 0.9903, 0.0127, 0.636], ["O", 0.1419, 0.4908, 0.9722], ["Si", 0.8188, 0.504, 0.8785], ["O", 0.7959, 0.6341, 0.962], ["O", 0.219, 0.2891, 0.6821], ["O", 0.8706, 0.1805, 0.9631], ["O", 0.7021, 0.0544, 0.8893], ["O", 0.996, 0.849, 0.7388], ["O", 0.1208, 0.3279, 0.6345], ["O", 0.6652, 0.8085, 0.6347], ["Si", 0.7624, 0.4742, 0.7909], ["O", 0.5352, 0.1689, 0.8257], ["O", 0.9534, 0.9473, 0.6907], ["Si", 0.725, 0.7084, 0.8823], ["O", 0.5525, 0.6815, 0.801], ["O", 0.7102, 0.2482, 0.6844], ["O", 0.5478, 0.154, 0.9122], ["O", 0.6561, 0.634, 0.9128], ["O", 0.3714, 0.7565, 0.7857], ["O", 0.5247, 0.7165, 0.6858], ["Si", 0.084, 0.548, 0.701], ["Si", 0.7509, 0.0112, 0.7478], ["O", 0.9381, 0.7611, 0.6514], ["O", 0.9496, 0.1101, 0.9107], ["O", 0.1683, 0.2462, 0.8739], ["O", 0.9295, 0.0626, 0.7463], ["O", 0.3914, 0.3488, 0.7324], ["O", 0.7641, 0.6062, 0.8077], ["O", 0.9598, 0.5342, 0.6327], ["O", 0.5219, 0.0366, 0.9644], ["O", 0.506, 0.5151, 0.6383], ["O", 0.1885, 0.062, 0.9106], ["Ge", 0.0559, 0.2522, 0.7578], ["O", 0.6685, 0.3766, 0.8683], ["Si", 0.3698, 0.7383, 0.933], ["Si", 0.0044, 0.983, 0.7228], ["Si", 0.0964, 0.5233, 0.9412], ["O", 0.3754, 0.2424, 0.6344], ["O", 0.2953, 0.8427, 0.6833], ["O", 0.3604, 0.1797, 0.7824], ["Si", 0.0192, 0.929, 0.66], ["Ge", 0.456, 0.9899, 0.834], ["O", 0.9471, 0.4901, 0.8649], ["Ge", 0.519, 0.2902, 0.8475], ["O", 0.4903, 0.4154, 0.8303], ["O", 0.4328, 0.0063, 0.6371], ["O", 0.1164, 0.7414, 0.7778], ["O", 0.6615, 0.9278, 0.7753], ["O", 0.4275, 0.0995, 0.687]]}, "structure_after_r2scan": {"lattice_angstrom": [[9.567, 5.524, 0.0], [-9.567, 5.524, 0.0], [0.0, 0.0, 47.024]], "sites_fractional": [["Ga", 0.9962, 0.502, 0.5959], ["Ga", 0.1676, 0.83, 0.5967], ["Ga", 0.9972, 0.003, 0.5975], ["Ga", 0.1587, 0.3322, 0.5971], ["Ga", 0.3326, 0.6675, 0.5972], ["Ga", 0.3338, 0.1743, 0.5974], ["Ga", 0.496, 0.4992, 0.5947], ["Ga", 0.6658, 0.8378, 0.5965], ["Ga", 0.4892, 0.0027, 0.6], ["Ga", 0.6636, 0.3376, 0.5953], ["Ga", 0.8303, 0.665, 0.592], ["Ga", 0.8243, 0.1677, 0.5977], ["N", 0.1673, 0.6648, 0.5823], ["N", 0.3257, 0.0027, 0.5835], ["N", 0.1639, 0.168, 0.5837], ["N", 0.3289, 0.4981, 0.5832], ["N", 0.498, 0.8395, 0.5841], ["N", 0.4968, 0.3364, 0.581], ["N", 0.6641, 0.6672, 0.5826], ["N", 0.8314, 0.0036, 0.5835], ["N", 0.6563, 0.1662, 0.5836], ["N", 0.8306, 0.5009, 0.581], ["N", 0.9988, 0.8338, 0.584], ["N", 0.9917, 0.3331, 0.5832], ["Ga", 0.1672, 0.6662, 0.5414], ["Ga", 0.3331, 0.001, 0.5421], ["Ga", 0.1671, 0.1672, 0.5421], ["Ga", 0.332, 0.4995, 0.5416], ["Ga", 0.4993, 0.8351, 0.5424], ["Ga", 0.4994, 0.3333, 0.5407], ["Ga", 0.6656, 0.6666, 0.5408], ["Ga", 0.8333, 0.0011, 0.542], ["Ga", 0.6645, 0.1657, 0.5422], ["Ga", 0.833, 0.4991, 0.5403], ["Ga", 0.0014, 0.8348, 0.5416], ["Ga", 0.9985, 0.333, 0.5419], ["N", 0.0, 0.5, 0.5278], ["N", 0.1667, 0.8333, 0.5278], ["N", 0.0, 0.0, 0.5278], ["N", 0.1667, 0.3333, 0.5278], ["N", 0.3333, 0.6667, 0.5278], ["N", 0.3333, 0.1667, 0.5278], ["N", 0.5, 0.5, 0.5278], ["N", 0.6667, 0.8333, 0.5278], ["N", 0.5, 0.0, 0.5278], ["N", 0.6667, 0.3333, 0.5278], ["N", 0.8333, 0.6667, 0.5278], ["N", 0.8333, 0.1667, 0.5278], ["Ga", 0.0, 0.5, 0.4862], ["Ga", 0.1667, 0.8333, 0.4862], ["Ga", 0.0, 0.0, 0.4862], ["Ga", 0.1667, 0.3333, 0.4862], ["Ga", 0.3333, 0.6667, 0.4862], ["Ga", 0.3333, 0.1667, 0.4862], ["Ga", 0.5, 0.5, 0.4862], ["Ga", 0.6667, 0.8333, 0.4862], ["Ga", 0.5, 0.0, 0.4862], ["Ga", 0.6667, 0.3333, 0.4862], ["Ga", 0.8333, 0.6667, 0.4862], ["Ga", 0.8333, 0.1667, 0.4862], ["N", 0.1667, 0.6667, 0.4726], ["N", 0.3333, 1.0, 0.4726], ["N", 0.1667, 0.1667, 0.4726], ["N", 0.3333, 0.5, 0.4726], ["N", 0.5, 0.8333, 0.4726], ["N", 0.5, 0.3333, 0.4726], ["N", 0.6667, 0.6667, 0.4726], ["N", 0.8333, 1.0, 0.4726], ["N", 0.6667, 0.1667, 0.4726], ["N", 0.8333, 0.5, 0.4726], ["N", 0.0, 0.8333, 0.4726], ["N", 1.0, 0.3333, 0.4726], ["Ga", 0.1667, 0.6667, 0.431], ["Ga", 0.3333, 1.0, 0.431], ["Ga", 0.1667, 0.1667, 0.431], ["Ga", 0.3333, 0.5, 0.431], ["Ga", 0.5, 0.8333, 0.431], ["Ga", 0.5, 0.3333, 0.431], ["Ga", 0.6667, 0.6667, 0.431], ["Ga", 0.8333, 1.0, 0.431], ["Ga", 0.6667, 0.1667, 0.431], ["Ga", 0.8333, 0.5, 0.431], ["Ga", 0.0, 0.8333, 0.431], ["Ga", 1.0, 0.3333, 0.431], ["N", 0.0, 0.5, 0.4174], ["N", 0.1667, 0.8333, 0.4174], ["N", 0.0, 0.0, 0.4174], ["N", 0.1667, 0.3333, 0.4174], ["N", 0.3333, 0.6667, 0.4174], ["N", 0.3333, 0.1667, 0.4174], ["N", 0.5, 0.5, 0.4174], ["N", 0.6667, 0.8333, 0.4174], ["N", 0.5, 0.0, 0.4174], ["N", 0.6667, 0.3333, 0.4174], ["N", 0.8333, 0.6667, 0.4174], ["N", 0.8333, 0.1667, 0.4174], ["Ga", 0.0, 0.5, 0.3757], ["Ga", 0.1667, 0.8333, 0.3757], ["Ga", 0.0, 0.0, 0.3757], ["Ga", 0.1667, 0.3333, 0.3757], ["Ga", 0.3333, 0.6667, 0.3757], ["Ga", 0.3333, 0.1667, 0.3757], ["Ga", 0.5, 0.5, 0.3757], ["Ga", 0.6667, 0.8333, 0.3757], ["Ga", 0.5, 0.0, 0.3757], ["Ga", 0.6667, 0.3333, 0.3757], ["Ga", 0.8333, 0.6667, 0.3757], ["Ga", 0.8333, 0.1667, 0.3757], ["N", 0.1667, 0.6667, 0.3621], ["N", 0.3333, 1.0, 0.3621], ["N", 0.1667, 0.1667, 0.3621], ["N", 0.3333, 0.5, 0.3621], ["N", 0.5, 0.8333, 0.3621], ["N", 0.5, 0.3333, 0.3621], ["N", 0.6667, 0.6667, 0.3621], ["N", 0.8333, 1.0, 0.3621], ["N", 0.6667, 0.1667, 0.3621], ["N", 0.8333, 0.5, 0.3621], ["N", 0.0, 0.8333, 0.3621], ["N", 1.0, 0.3333, 0.3621], ["H", 0.3333, 1.0, 0.3404], ["H", 0.1667, 0.1667, 0.3404], ["H", 0.3333, 0.5, 0.3404], ["H", 0.5, 0.8333, 0.3404], ["H", 0.6667, 0.6667, 0.3404], ["H", 0.6667, 0.1667, 0.3404], ["H", 0.8333, 0.5, 0.3404], ["H", 0.0, 0.8333, 0.3404], ["H", 1.0, 0.3333, 0.3404], ["Ga", 0.0135, 0.5028, 0.0004], ["Ga", 0.1725, 0.8402, 0.9985], ["Ga", 0.002, 0.9987, 0.9981], ["Ga", 0.1669, 0.3422, 0.9986], ["Ga", 0.3348, 0.6711, 0.0002], ["Ga", 0.3385, 0.1653, 0.0018], ["Ga", 0.5053, 0.5, 0.0024], ["Ga", 0.6657, 0.8253, 0.9987], ["Ga", 0.5046, 0.9974, 0.0021], ["Ga", 0.6757, 0.3346, 0.0008], ["Ga", 0.8348, 0.6624, 0.9999], ["Ga", 0.8373, 0.1642, 0.0014], ["N", 0.1705, 0.6749, 0.014], ["N", 0.3378, 0.0015, 0.0146], ["N", 0.1704, 0.1702, 0.0119], ["N", 0.3379, 0.5022, 0.0127], ["N", 0.5075, 0.8334, 0.0147], ["N", 0.5053, 0.3338, 0.014], ["N", 0.6703, 0.6634, 0.0143], ["N", 0.8336, 0.9929, 0.0125], ["N", 0.6731, 0.1675, 0.0146], ["N", 0.8425, 0.4998, 0.0134], ["N", 0.0012, 0.8327, 0.0125], ["N", 0.0011, 0.3306, 0.0152], ["Ga", 0.1669, 0.6684, 0.0551], ["Ga", 0.3334, 0.9994, 0.0556], ["Ga", 0.1664, 0.1671, 0.0544], ["Ga", 0.3331, 0.5002, 0.055], ["Ga", 0.5017, 0.8335, 0.0554], ["Ga", 0.5009, 0.3333, 0.0557], ["Ga", 0.6677, 0.6673, 0.0555], ["Ga", 0.833, 0.9983, 0.0545], ["Ga", 0.6678, 0.1669, 0.0555], ["Ga", 0.835, 0.5002, 0.055], ["Ga", 0.0003, 0.8334, 0.0544], ["Ga", 0.0, 0.333, 0.0558], ["N", 0.0, 0.5, 0.0688], ["N", 0.1667, 0.8333, 0.0688], ["N", 0.0, 0.0, 0.0688], ["N", 0.1667, 0.3333, 0.0688], ["N", 0.3333, 0.6667, 0.0688], ["N", 0.3333, 0.1667, 0.0688], ["N", 0.5, 0.5, 0.0688], ["N", 0.6667, 0.8333, 0.0688], ["N", 0.5, 0.0, 0.0688], ["N", 0.6667, 0.3333, 0.0688], ["N", 0.8333, 0.6667, 0.0688], ["N", 0.8333, 0.1667, 0.0688], ["Ga", 0.0, 0.5, 0.1105], ["Ga", 0.1667, 0.8333, 0.1105], ["Ga", 0.0, 0.0, 0.1105], ["Ga", 0.1667, 0.3333, 0.1105], ["Ga", 0.3333, 0.6667, 0.1105], ["Ga", 0.3333, 0.1667, 0.1105], ["Ga", 0.5, 0.5, 0.1105], ["Ga", 0.6667, 0.8333, 0.1105], ["Ga", 0.5, 0.0, 0.1105], ["Ga", 0.6667, 0.3333, 0.1105], ["Ga", 0.8333, 0.6667, 0.1105], ["Ga", 0.8333, 0.1667, 0.1105], ["N", 0.1667, 0.6667, 0.1241], ["N", 0.3333, 1.0, 0.1241], ["N", 0.1667, 0.1667, 0.1241], ["N", 0.3333, 0.5, 0.1241], ["N", 0.5, 0.8333, 0.1241], ["N", 0.5, 0.3333, 0.1241], ["N", 0.6667, 0.6667, 0.1241], ["N", 0.8333, 1.0, 0.1241], ["N", 0.6667, 0.1667, 0.1241], ["N", 0.8333, 0.5, 0.1241], ["N", 0.0, 0.8333, 0.1241], ["N", 1.0, 0.3333, 0.1241], ["Ga", 0.1667, 0.6667, 0.1657], ["Ga", 0.3333, 1.0, 0.1657], ["Ga", 0.1667, 0.1667, 0.1657], ["Ga", 0.3333, 0.5, 0.1657], ["Ga", 0.5, 0.8333, 0.1657], ["Ga", 0.5, 0.3333, 0.1657], ["Ga", 0.6667, 0.6667, 0.1657], ["Ga", 0.8333, 1.0, 0.1657], ["Ga", 0.6667, 0.1667, 0.1657], ["Ga", 0.8333, 0.5, 0.1657], ["Ga", 0.0, 0.8333, 0.1657], ["Ga", 1.0, 0.3333, 0.1657], ["N", 0.0, 0.5, 0.1793], ["N", 0.1667, 0.8333, 0.1793], ["N", 0.0, 0.0, 0.1793], ["N", 0.1667, 0.3333, 0.1793], ["N", 0.3333, 0.6667, 0.1793], ["N", 0.3333, 0.1667, 0.1793], ["N", 0.5, 0.5, 0.1793], ["N", 0.6667, 0.8333, 0.1793], ["N", 0.5, 0.0, 0.1793], ["N", 0.6667, 0.3333, 0.1793], ["N", 0.8333, 0.6667, 0.1793], ["N", 0.8333, 0.1667, 0.1793], ["Ga", 0.0, 0.5, 0.2209], ["Ga", 0.1667, 0.8333, 0.2209], ["Ga", 0.0, 0.0, 0.2209], ["Ga", 0.1667, 0.3333, 0.2209], ["Ga", 0.3333, 0.6667, 0.2209], ["Ga", 0.3333, 0.1667, 0.2209], ["Ga", 0.5, 0.5, 0.2209], ["Ga", 0.6667, 0.8333, 0.2209], ["Ga", 0.5, 0.0, 0.2209], ["Ga", 0.6667, 0.3333, 0.2209], ["Ga", 0.8333, 0.6667, 0.2209], ["Ga", 0.8333, 0.1667, 0.2209], ["N", 0.1667, 0.6667, 0.2345], ["N", 0.3333, 1.0, 0.2345], ["N", 0.1667, 0.1667, 0.2345], ["N", 0.3333, 0.5, 0.2345], ["N", 0.5, 0.8333, 0.2345], ["N", 0.5, 0.3333, 0.2345], ["N", 0.6667, 0.6667, 0.2345], ["N", 0.8333, 1.0, 0.2345], ["N", 0.6667, 0.1667, 0.2345], ["N", 0.8333, 0.5, 0.2345], ["N", 0.0, 0.8333, 0.2345], ["N", 1.0, 0.3333, 0.2345], ["H", 0.3333, 1.0, 0.2562], ["H", 0.1667, 0.1667, 0.2562], ["H", 0.3333, 0.5, 0.2562], ["H", 0.5, 0.8333, 0.2562], ["H", 0.6667, 0.6667, 0.2562], ["H", 0.6667, 0.1667, 0.2562], ["H", 0.8333, 0.5, 0.2562], ["H", 0.0, 0.8333, 0.2562], ["H", 1.0, 0.3333, 0.2562], ["O", 0.6723, 0.3309, 0.9615], ["Si", 0.3255, 0.9692, 0.6632], ["Si", 0.5174, 0.3665, 0.6469], ["O", 0.3566, 0.6566, 0.6355], ["Si", 0.0271, 0.6712, 0.6504], ["Ge", 0.9996, 0.2139, 0.9389], ["O", 0.2605, 0.9031, 0.7383], ["O", 0.8355, 0.4696, 0.7603], ["O", 0.0504, 0.3234, 0.8328], ["Ge", 0.3522, 0.3246, 0.9448], ["Si", 0.2019, 0.1243, 0.7935], ["O", 0.2002, 0.6481, 0.7228], ["O", 0.3662, 0.1729, 0.8665], ["O", 0.7706, 0.1569, 0.6344], ["O", 0.1934, 0.8972, 0.9611], ["O", 0.6169, 0.6626, 0.8556], ["O", 0.1185, 0.9655, 0.7824], ["O", 0.0275, 0.6309, 0.6835], ["O", 0.4908, 0.4862, 0.9594], ["Si", 0.8923, 0.6172, 0.9372], ["Ge", 0.5433, 0.1751, 0.9482], ["O", 0.8269, 0.6428, 0.8704], ["Si", 0.2278, 0.7327, 0.8003], ["Si", 0.0972, 0.3148, 0.6674], ["O", 0.4333, 0.6261, 0.9249], ["O", 0.5977, 0.3806, 0.7805], ["O", 0.1459, 0.3324, 0.7288], ["O", 0.2869, 0.8746, 0.8197], ["O", 0.8287, 0.4983, 0.9125], ["O", 0.9905, 0.5663, 0.9545], ["Si", 0.1261, 0.8603, 0.759], ["O", 0.7501, 0.1459, 0.742], ["O", 0.9132, 0.079, 0.8551], ["O", 0.0078, 0.003, 0.9583], ["Si", 0.5442, 0.0079, 0.8973], ["O", 0.4693, 0.8622, 0.7215], ["Si", 0.585, 0.86, 0.6999], ["O", 0.4448, 0.9693, 0.87], ["O", 0.6445, 0.7691, 0.9607], ["O", 0.3656, 0.7489, 0.9655], ["Si", 0.7719, 0.1501, 0.6681], ["O", 0.1721, 0.7885, 0.6349], ["O", 0.1586, 0.1033, 0.7252], ["O", 0.9817, 0.7698, 0.9217], ["Ge", 0.9895, 0.4437, 0.8309], ["O", 0.7961, 0.8624, 0.8878], ["O", 0.1712, 0.24, 0.7796], ["Ge", 0.8549, 0.3335, 0.7464], ["O", 0.2083, 0.6392, 0.9213], ["O", 0.1829, 0.9832, 0.6652], ["O", 0.9475, 0.4125, 0.7166], ["O", 0.9627, 0.3146, 0.7725], ["O", 0.6624, 0.9903, 0.6787], ["O", 0.1409, 0.4695, 0.6794], ["O", 0.3836, 0.1951, 0.96], ["Si", 0.2393, 0.2682, 0.7152], ["Si", 0.5639, 0.2327, 0.6943], ["O", 0.707, 0.8856, 0.7228], ["Si", 0.3054, 0.8143, 0.7166], ["O", 0.1405, 0.5907, 0.8185], ["O", 0.03, 0.3711, 0.9228], ["O", 0.4663, 0.871, 0.9163], ["Ge", 0.4741, 0.2795, 0.7549], ["Si", 0.5322, 0.8058, 0.7959], ["O", 0.6578, 0.3942, 0.6313], ["O", 0.3729, 0.3252, 0.909], ["O", 0.8322, 0.3995, 0.8122], ["Ge", 0.6098, 0.5835, 0.823], ["O", 0.1443, 0.1297, 0.8253], ["O", 0.5538, 0.9026, 0.8237], ["O", 0.9351, 0.2063, 0.6782], ["Si", 0.2666, 0.1886, 0.8894], ["O", 0.1822, 0.2838, 0.9559], ["Si", 0.8363, 0.023, 0.8856], ["O", 0.5446, 0.3591, 0.6808], ["Ge", 0.0919, 0.932, 0.9381], ["Ge", 0.5088, 0.674, 0.6489], ["O", 0.5737, 0.248, 0.7298], ["Si", 0.5726, 0.6404, 0.9395], ["Si", 0.0704, 0.1967, 0.8457], ["O", 0.9896, 0.0067, 0.6361], ["O", 0.141, 0.4829, 0.9721], ["Si", 0.8184, 0.4948, 0.8781], ["O", 0.7981, 0.6295, 0.9617], ["O", 0.2148, 0.2795, 0.682], ["O", 0.8705, 0.1716, 0.9632], ["O", 0.7016, 0.0435, 0.889], ["O", 0.9949, 0.8385, 0.7387], ["O", 0.1179, 0.3197, 0.6343], ["O", 0.6629, 0.803, 0.6344], ["Si", 0.7602, 0.4632, 0.7905], ["O", 0.5323, 0.1581, 0.8254], ["O", 0.9502, 0.9375, 0.6908], ["Si", 0.7248, 0.6988, 0.882], ["O", 0.552, 0.671, 0.8007], ["O", 0.707, 0.2393, 0.6837], ["O", 0.5488, 0.1448, 0.9121], ["O", 0.6567, 0.6251, 0.9126], ["O", 0.3694, 0.7453, 0.7855], ["O", 0.5219, 0.7074, 0.6855], ["Si", 0.0806, 0.5397, 0.7007], ["Si", 0.7473, 0.9993, 0.7475], ["O", 0.9369, 0.7546, 0.651], ["O", 0.9495, 0.1021, 0.9104], ["O", 0.1694, 0.2397, 0.8737], ["O", 0.9255, 0.0499, 0.7463], ["O", 0.388, 0.3388, 0.7319], ["O", 0.7626, 0.5955, 0.8073], ["O", 0.9638, 0.5301, 0.6325], ["O", 0.5183, 0.0274, 0.9642], ["O", 0.5018, 0.5086, 0.6382], ["O", 0.1864, 0.0536, 0.9102], ["Ge", 0.0511, 0.2399, 0.7576], ["O", 0.6681, 0.3661, 0.8682], ["Si", 0.3695, 0.7275, 0.9324], ["Si", 0.0018, 0.9717, 0.7228], ["Si", 0.0954, 0.5142, 0.9411], ["O", 0.377, 0.2356, 0.6345], ["O", 0.2949, 0.8351, 0.6832], ["O", 0.3577, 0.1698, 0.7815], ["Si", 0.017, 0.922, 0.66], ["Ge", 0.4547, 0.9793, 0.8338], ["O", 0.946, 0.4806, 0.8644], ["Ge", 0.5181, 0.2798, 0.8475], ["O", 0.4905, 0.4053, 0.8301], ["O", 0.4322, 0.0003, 0.637], ["O", 0.1151, 0.7318, 0.7778], ["O", 0.6588, 0.917, 0.775], ["O", 0.4245, 0.0917, 0.6869]]}, "definitions": "The barrier for holes is the channel's valence edge less the insulator's, and that for electrons is the insulator's conduction edge less the channel's. By our own rule, the glass's valence edge passes over one filled level for every 20 anions, which in oxides usually puts it 0.2 to 0.7 eV under the highest, and with nitrogen can put it further. Its conduction edge passes over up to as many empty levels that are spread over fewer than ten atoms.", "run_times": ["r²SCAN and HSE06 on the channel's crystal (4 atoms): 11 s on 16 vCPUs (Intel Xeon).", "melt, quench and vibrations of the glass with PET-MAD, 6 runs (120 atoms): 1,180 to 2,224 s each on 4 vCPUs (AMD EPYC, Intel Xeon).", "r²SCAN relaxation of the glass in the DFT code, 6 runs (120 atoms): 95 to 246 s each on 16 vCPUs (AMD EPYC, Intel Xeon).", "levels of the glass in the DFT code, once with HSE06 and twice with dielectric-dependent PBE0, 6 runs (120 atoms): 286 to 622 s each on 16 vCPUs (AMD EPYC).", "melt and quench of the insulator on the channel with PET-MAD, 10 runs (297 atoms): 707 to 2,420 s each on 16 vCPUs (AMD EPYC, Intel Xeon).", "r²SCAN relaxation of the stack in the DFT code, 10 runs (387 atoms): 380 to 1,516 s each on 16 vCPUs (AMD EPYC, Intel Xeon)."]}